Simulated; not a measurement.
{"material": "A free film of polar orthorhombic (Pca2₁) HfO2 with (101) faces, 4 layers of cations thick, at its crystal's own lattice, with 3 × (H2O taken up) on each face of the cell, with 1 × (H⁺ taken off on the polarisation's positive face and H⁺ added on its negative one) in the cell", "series": ["A free film of polar orthorhombic (Pca2₁) HfO2 with (101) faces, at its crystal's own lattice, with 3 × (H2O taken up) on each face of the cell, with 1 × (H⁺ taken off on the polarisation's positive face and H⁺ added on its negative one) in the cell. What changes is the thickness.", "A free film of a compound in the phase polar orthorhombic (Pca2₁) with (101) faces, 4 layers of cations thick, at its crystal's own lattice, with 3 × (H2O taken up) on each face of the cell, with 1 × (H⁺ taken off on the polarisation's positive face and H⁺ added on its negative one) in the cell. What changes is the compound."], "method": "Plane-wave PAW DFT in VASP 6.6.1, with static nuclei and a 600 eV cutoff, on a neutral periodic film of Hf8O22H12 with 14 Å of vacuum and a dipole correction. It was cut from the crystal's r²SCAN+rVV10 structure (indexed on a cell of 5.225, 5.015 and 5.038 Å at 90.0°, 90.0° and 90.0°), with a face of 5.015 × 7.258 Å at 90.0°. Energies are on a 2×1 k-mesh that is shifted off Γ. Levels are on a 2×2 one with Γ, which can miss a band's edge, and so are HSE06's energies, as differences from r²SCAN+rVV10's. One-shot HSE06 is HSE06's energy and levels on r²SCAN+rVV10's orbitals, without self-consistency. There is no vibrational energy, substrate or electrode. The learned potential PET-MAD, with an electrostatic term of ours, relaxed 1365 arrangements of a face on 1 cut of the crystal, with the inside held, and then 48 whole films. It also relaxed 3 starts made from the forms that like films take at another thickness or strain, in a smaller cell or in a like compound. With steps from PET-MAD, r²SCAN+rVV10 relaxed 9 structures, and this is the lowest that keeps the phase. The others ended +0.01, +0.01, +0.02, +0.02, +0.04, +0.09, +0.11 and +0.16 eV from it. No larger cell was searched, and no other phase unless this film or a like one fell into it. Every atom was free, with no symmetry. The other functionals' values are single points on that structure and on its crystal's. By our own marks, a film keeps its phase if at most a twentieth of its middle layers' bonds break, as few are new, and as vectors they lie within 0.35 Å of the crystal's on average. A bond that moves by over 1.2 Å counts as broken.", "known_errors": ["We have no measured energy for this sort of ending.", "The crystals' ionisation energies in HSE06, one-shot or self-consistent, against 9 from photoemission on oxides and GaN: 7% off on average (our mark is 10%), and 3 are too large in size; the changes between them are 71% off (mark 50%), and 24 of 27 go the right way. This missed our marks.", "A search with twice the effort, from another seed, found a lower form, by over 0.02 J/m², in 3 of 34 films with an ending or moved ions that keep their phase. The largest gain was 0.09 J/m², or 8% of their mean surface energy.", "The records give the forms so found, but a film with no such start may have missed as much.", "With hydrogen on the faces, the levels depend on which of several nearly tied arrangements is lowest. In 33 of our first 94 watered films with several forms, those within 0.1 eV of each other differed by over 0.5 eV in the vacuum's step, and by up to 1.9 eV, or 30% of an ionisation energy.", "In PBEsol, Quantum ESPRESSO's energies for each area differ from VASP's by 1.1% on average, in 82 of our bare films.", "On average over the 348 of our bare HfO2 films that had both, one-shot HSE06 differs from self-consistent HSE06 by 0.3% in the energy for each area, +0.05 eV (+0.6%) in the ionisation energy and +0.13 eV (+2.5%) in the gap.", "Another code, our DFT code, with its own PAW files, puts the polar, antipolar and tetragonal crystals' r²SCAN+rVV10 energies over the monoclinic's within 2.1 meV per cation of VASP's, and within 3.5%."], "doubts": ["Some of these results are doubtful; see the notes after them."], "thickness_at_the_crystal's_density_nm": 0.73, "r²SCAN+rVV10_phase": "Of the 31 bonds that its middle has as cut, it has broken 0, and it has made 0 new. As vectors they lie 0.12 Å from the crystal's. The coordination there is 7.0. So it keeps its phase.", "energies": {"about": "The film's energy over that of its crystal and the gases, for the area of its two faces, so it's their mean. The cell takes up 6 H2O, as free molecules at 0 K.", "surface_energy_J_per_m2": {"r²SCAN+rVV10": -0.1, "r²SCAN": -0.149, "PBEsol": -0.177, "LDA": -0.455, "one-shot HSE06": -0.033, "HSE06": -0.039}, "the_compound's_usual_phase": "monoclinic (P2₁/c)", "the_film's_energy_over_that_phase's_crystal_and_the_gases_meV_per_cation": {"r²SCAN+rVV10": -11.9, "r²SCAN": -23.1, "PBEsol": -40.4, "LDA": -210.1, "one-shot HSE06": 53.4, "HSE06": 50.3}, "its_own_crystal's_part_of_that_meV_per_cation": {"r²SCAN+rVV10": 44.8, "r²SCAN": 61.7, "PBEsol": 60.0, "LDA": 48.6, "one-shot HSE06": 71.9, "HSE06": 72.4}, "coverage": "8.24 × (H2O taken up) per nm²", "energy_of_the_change_from_the_bare_film_eV": {"for": "the whole cell", "r²SCAN+rVV10": -10.424, "r²SCAN": -9.52, "PBEsol": -9.016, "LDA": -11.243, "one-shot HSE06": -8.292, "HSE06": -8.288, "methods_agree_on_the_sign": "yes"}}, "r²SCAN+rVV10_stress": {"about": "The film's stress beyond its crystal's, as the mean of its two faces. It's positive where a face would shrink, and x is along the cell's first axis.", "surface_stress_N_per_m": {"xx": -0.35, "yy": -0.02, "xy": -0.67}}, "r²SCAN+rVV10_polarisation": {"the_crystal's_bound_charge_by_formal_charges": "0.91 e on each face of the cell (40 μC/cm²), positive on the bottom", "opposite_charge_of_the_moved_ions_e": 1, "cations'_mean_shift_against_the_anions_along_x_y_and_the_normal_A": {"in_the_crystal": [0.0, -0.199, -0.207], "in_the_film's_middle": [0.018, -0.248, -0.24]}, "about_that_shift": "The film's is the crystal's, plus the mean change in each middle cation's offset from the centre of the 8 anions that are its nearest in the unstrained crystal.", "that_shift_in_the_middle_along_the_crystal's_as_percent_of_it": 120}, "levels_eV": {"the_top's_vacuum_over_the_bottom's": {"r²SCAN+rVV10": -1.15, "r²SCAN": -1.15, "PBEsol": -1.04, "LDA": -0.97, "HSE06": -1.26}, "about_the_edges": "Against the vacuum beside each face. The film's own edges are its last filled and first empty levels, wherever in the film they lie. The crystal's edges are those of the bulk, placed by the mean potential at the middle layers' cations, so they leave out surface states and confinement.", "the_film's_own_edges": {"r²SCAN+rVV10": {"top": {"ionisation_energy": 5.72, "electron_affinity": 0.91}, "bottom": {"ionisation_energy": 6.87, "electron_affinity": 2.06}, "gap": 4.81}, "one-shot HSE06": {"top": {"ionisation_energy": 6.48, "electron_affinity": 0.82}, "bottom": {"ionisation_energy": 7.63, "electron_affinity": 1.98}, "gap": 5.65}, "HSE06": {"top": {"ionisation_energy": 6.4, "electron_affinity": 0.87}, "bottom": {"ionisation_energy": 7.66, "electron_affinity": 2.13}, "gap": 5.53}}, "the_crystal's_edges": {"r²SCAN+rVV10": {"top": {"ionisation_energy": 5.65, "electron_affinity": 0.74}, "bottom": {"ionisation_energy": 6.8, "electron_affinity": 1.89}, "gap": 4.91}, "one-shot HSE06": {"top": {"ionisation_energy": 6.4, "electron_affinity": 0.25}, "bottom": {"ionisation_energy": 7.55, "electron_affinity": 1.4}, "gap": 6.15}, "HSE06": {"top": {"ionisation_energy": 6.34, "electron_affinity": 0.28}, "bottom": {"ionisation_energy": 7.6, "electron_affinity": 1.53}, "gap": 6.06}}, "change_in_the_crystal's_ionisation_energy_from_the_bare_film_as_the_faces'_mean": {"r²SCAN+rVV10": -0.27, "one-shot HSE06": -0.27, "HSE06": -0.23, "methods_agree_on_the_sign": "yes"}}, "r²SCAN+rVV10_structure": {"about": "Coordinations are Hoppe's effective ones, with their weighted bond lengths. An anion's charge is Bader's, with its hydrogens'. A face's anions are those down to 1.2 Å under its outer layer of cations.", "space_group_within_0.05_A": "P1", "its_cut_leaves_two_like_faces": false, "the_crystal": {"coordination": 6.8, "bond_A": 2.131, "bader_charge_e": 2.66, "anions": ["4 O on 3 cations at 2.10 Å, -1.32 e", "4 O on 4 cations at 2.17 Å, -1.34 e"]}, "layers_of_cations_from_the_top": {"coordination": [6.5, 6.9, 7.2, 6.2], "bond_A": [2.131, 2.134, 2.153, 2.09], "bader_charge_e": [2.66, 2.67, 2.68, 2.66]}, "spacings_between_them_A": [1.784, 1.874, 1.679], "their_changes_from_the_crystal's_percent": [-1.6, 3.4, -7.4], "each_face's_anions_and_any_foreign_ones_inside": {"top": ["3 O on 3 cations at 2.11 Å, -1.31 e", "1 OH on 1 cation at 2.20 Å, -0.70 e", "2 OH on 2 cations at 2.19 Å, -0.70 e", "2 OH2 on 1 cation at 2.34 Å, +0.00 e"], "bottom": ["2 O on 3 cations at 2.08 Å, -1.32 e", "2 OH on 1 cation at 1.99 Å, -0.67 e", "2 OH on 2 cations at 2.18 Å, -0.69 e", "1 OH on 3 cations at 2.24 Å, -0.67 e"]}, "cell_A": [[5.015, 0.0, 0.0], [0.0, 7.258, 0.0], [0.0, 0.0, 24.5]], "fractional_positions": {"H": "0.8786 0.3271 0.7149; 0.8266 0.7988 0.7077; 0.7784 0.5869 0.6934; 0.3955 0.1258 0.6927; 0.2617 0.3161 0.6863; 0.1151 0.0067 0.6420; 0.1045 0.5704 0.6396; 0.6567 0.7954 0.3544; 0.8136 0.4195 0.3504; 0.7686 0.1093 0.3404; 0.3062 0.7093 0.2917; 0.2743 0.0901 0.2851", "O": "0.6976 0.7138 0.6927; 0.4399 0.2551 0.6915; 0.9414 0.3857 0.6820; 0.9237 0.0073 0.6481; 0.0856 0.6479 0.6077; 0.4743 0.0262 0.6070; 0.5717 0.5170 0.6054; 0.0757 0.2698 0.5733; 0.9259 0.8841 0.5362; 0.4485 0.7720 0.5354; 0.5442 0.2769 0.5304; 0.9479 0.5220 0.4906; 0.0660 0.1579 0.4659; 0.4723 0.5421 0.4616; 0.5306 0.0222 0.4615; 0.0721 0.7957 0.4206; 0.4035 0.2971 0.3903; 0.5421 0.7900 0.3859; 0.8634 0.4761 0.3845; 0.8645 0.1194 0.3744; 0.3286 0.0006 0.3118; 0.2857 0.5893 0.3083", "Hf": "0.7272 0.2581 0.6134; 0.7125 0.7877 0.6025; 0.2780 0.5027 0.5399; 0.2708 0.0432 0.5304; 0.7397 0.7627 0.4673; 0.7217 0.2921 0.4500; 0.2536 0.0348 0.3926; 0.2590 0.5592 0.3876"}}, "notes_on_the_results": {"doubts": ["The bare film that its change counts from is only metastable, 0.19 J/m² over one that has left the phase, in r²SCAN+rVV10."]}, "run_times": ["a crystal's r²SCAN+rVV10 relaxation in VASP, with steps from PET-MAD, 6 runs (12 atoms): 264 to 519 s each on 8 vCPUs (AMD EPYC).", "a search of the faces with the learned potential PET-MAD, 5 runs (24 to 42 atoms): 109 to 1,558 s each on 16 vCPUs (AMD EPYC, Intel Xeon).", "a film's r²SCAN+rVV10 relaxation in VASP, with steps from PET-MAD, 9 runs (42 atoms): 264 to 597 s each on 16 vCPUs (AMD EPYC, Intel Xeon).", "relaxations with the learned potential PET-MAD, 5 runs (24 to 42 atoms): 26 to 46 s each on 8 vCPUs (AMD EPYC, Intel Xeon).", "a film's single points in VASP, in r²SCAN+rVV10, r²SCAN, PBEsol and the LDA, with Bader's charges by critic2 (42 atoms): 323 s on 16 vCPUs (AMD EPYC).", "a film's one-shot HSE06 single point in VASP, after one in r²SCAN+rVV10, 2 runs (24 to 42 atoms): 180 to 393 s each on 16 vCPUs (AMD EPYC).", "a film's HSE06 single point in VASP, after one in r²SCAN+rVV10 (42 atoms): 1,499 s on 32 vCPUs (Intel Xeon).", "a crystal's single points in VASP, in r²SCAN+rVV10, r²SCAN, PBEsol and the LDA, with Bader's charges by critic2, 2 runs (12 atoms): 183 to 257 s each on 8 vCPUs (AMD EPYC).", "a crystal's one-shot HSE06 single point in VASP, after one in r²SCAN+rVV10, 3 runs (12 atoms): 124 to 227 s each on 8 vCPUs (AMD EPYC).", "a crystal's HSE06 single point in VASP, after one in r²SCAN+rVV10, 3 runs (12 atoms): 583 to 751 s each on 32 vCPUs (AMD EPYC).", "a crystal's r²SCAN+rVV10 relaxation in VASP, with steps from PET-MAD, 3 runs (12 to 24 atoms): 415 to 482 s each on 16 vCPUs (AMD EPYC).", "a crystal's single points in VASP, in r²SCAN+rVV10, r²SCAN, PBEsol and the LDA, with Bader's charges by critic2 (12 atoms): 176 s on 16 vCPUs (AMD EPYC).", "a film's r²SCAN+rVV10 relaxation in VASP, with steps from PET-MAD, 3 runs (24 atoms): 315 to 368 s each on 8 vCPUs (AMD EPYC, Intel Xeon).", "a film's single points in VASP, in r²SCAN+rVV10, r²SCAN, PBEsol and the LDA, with Bader's charges by critic2 (24 atoms): 324 s on 8 vCPUs (AMD EPYC).", "a film's HSE06 single point in VASP, after one in r²SCAN+rVV10 (24 atoms): 1,199 s on 16 vCPUs (AMD EPYC).", "a molecule's r²SCAN+rVV10 relaxation in VASP, and its single points in the other functionals (3 atoms): 457 s on 16 vCPUs (AMD EPYC)."]}